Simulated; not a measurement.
{"formula": "CoInGaO4", "space_group": "Imma", "property": "refractive index and optical absorption", "method": {"name": "r²SCAN+U by independent particles, moved to HSE06's gap, without excitons, local fields, phonons or spin–orbit coupling", "program": "dft", "known_error": "We have no test on magnets, and in our tests on 54 other crystals with direct gaps over 1.2 eV, it missed the refractive index measured below the gap by 3% on average."}, "notes": ["In a magnet one shift for all transitions is crude, and those within an ion's own shell, which colour many such crystals, are missing.", "Spin–orbit coupling, which is left out, may change the gap and this spectrum.", "The onsets share the error of HSE06's gap. In our tests on 44 magnetic insulators of 3d metals, HSE06 missed the measured gap, mostly an edge of absorption, by 0.7 eV on average, and was usually too wide.", "The remaining notes are on the crystal's structure and ground state.", "In our tests on oxides, the gap in r²SCAN with a U missed measured ones by 0.5 eV on average, and was about as often too wide as too narrow.", "r²SCAN+U can choose the wrong magnetic order, or give one to a crystal that really has none."], "values": {"refractive_index_at_long_wavelengths": 1.98, "electronic_permittivity": 3.92, "refractive_index_at_589_nm": 2.03, "refractive_index_at_589_nm_by_polarisation": {"along a": 2.02, "along b": 2.05, "along c": 2.02}, "birefringence_at_long_wavelengths": 0.026, "birefringence_at_589_nm": 0.028, "abbe_number": null, "onset_of_direct_absorption_at_1_per_μm_eV": 3.66, "onset_above_band_gap_eV": 1.22, "onset_of_direct_absorption_at_10_per_μm_eV": 4.37, "direct_absorption_at_589_nm_per_μm": 0, "efficiency_of_an_ideal_solar_cell_0.5_μm_thick_by_direct_absorption_percent": 1.9}, "structure": {"cell": {"a": 5.998, "b": 6.188, "c": 8.599}, "sites": [["Co", "4c", 0.25, 0.25, 0.25], ["In", "4a", 0, 0, 0], ["Ga", "4e", 0, 0.25, 0.6299], ["O", "8h", 0, 0.0053, 0.2506], ["O", "8i", 0.2498, 0.25, 0.0022]], "relaxed_in": "r²SCAN+U (U = 2.3 eV on Co)", "starting_structure": "a calculated one from the Alexandria database"}, "ground_state": {"method": "r²SCAN+U", "program": "dft", "energy_above_hull_meV_per_atom": 42, "magnetic_order": "antiferromagnetic"}, "notes_on_the_results": {"notes": ["Every transition is moved up by 0.83 eV, which makes the least direct gap 2.44 eV, as in HSE06. That is also its band gap.", "The transition across r²SCAN+U's least direct gap is forbidden or nearly so: its Kane energy 2|p|²/m is under 0.01 eV. The first transition at that point whose mean Kane energy is 1 eV or more lies 1.25 eV higher.", "Direct absorption that is under 1 per μm, but can still matter in a thick piece, begins at the least direct gap of 2.44 eV.", "Some polarisation reaches 1 per μm at 3.61 eV, and at 3.75 eV all of them do, a spread of 0.14 eV. By axis, it is first reached at 3.64 eV along a, 3.61 eV along b and 3.75 eV along c.", "Up to 9 eV, the mean ε₂, smoothed by 0.1 eV, has a peak of 3.1 at 7.8 eV.", "The mean index rises by 0.0421 from 656 to 486 nm, for an Abbe number of 24.5, which doesn't count, since the crystal absorbs at or near those wavelengths.", "Sunlight (AM1.5G) offers 6.9 mA/cm² above the band gap of 2.44 eV, of which a film 500 nm thick on a mirror, with no reflection at its front, absorbs 1.0. With only the radiative loss of a perfect absorber with that gap, a film's efficiency would be 1.9%."]}, "run_times": {"this_property": ["HSE06 single point with band energies (28 atoms, 24 k-points, bands at 4 k-points, spin-polarised): 1.7 min on 16 vCPUs (AMD EPYC).", "r²SCAN+U single point with independent-particle optics (28 atoms, 144 k-points, 72-point k-mesh for the optics, 228 bands, k·p interpolation between the k-points, spin-polarised): 2.2 min on 16 vCPUs (AMD EPYC).", "r²SCAN+U single point with independent-particle optics (28 atoms, 144 k-points, 1 k-point for the optics, 58 empty bands, spin-polarised): 82 s on 16 vCPUs (AMD EPYC).", "Together these used 84 vCPU-minutes."]}}